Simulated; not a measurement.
{"formula": "TbPO4", "space_group": "I4_1/amd", "property": "relaxed structure and ground state", "method": {"name": "B3LYP", "program": "our DFT code", "in_general": "The crystal is relaxed with density functional theory in our DFT code, a plane-wave PAW code, using B3LYP, a hybrid functional that was fitted to molecules, with a fifth of exact exchange, with spin. DFT starts from a learned potential's guess (PET-MAD or PET-OMat) where that lies near the starting structure, and from the starting structure too where the guess goes far. A few collinear magnetic orders are tried wherever a moment survives, and the relaxation keeps the starting symmetry unless such an order lowers it. All this is at 0 K, for perfectly ordered crystals, without zero-point energy, spin–orbit coupling, a Hubbard U or long-range dispersion forces. Here r²SCAN relaxes each crystal first and searches its magnetic orders. B3LYP then relaxes it again on a coarser k-mesh, and its energy is corrected to the usual mesh by the change that r²SCAN shows between the two. In HSE06, where we tested it, that leaves an error of about 2 meV per atom in an insulator, and up to 20 in a metal. Where both functionals give a crystal no moments and a gap of over 0.15 eV, and r²SCAN shows that the coarser mesh displaces its structure, that is corrected in the same way.", "caveats": ["Holding 4f in the core can leave false steps in formation energy against La and Lu, which keep it in the valence. We haven't measured them in B3LYP. A frozen 4f shell overstates the lanthanides' contraction. In our r²SCAN tests against measured cells, insulators' volumes were typically 2% too large with Pr or Nd and 1 to 2% too small with Dy to Tm, against 0.5% too large with Y, La or Lu.", "Our PAW files hold the 4f electrons of Tb in the core, as those of a trivalent ion, so its 4f moments and levels are left out unless a method treats that shell by name."]}, "notes": ["Tb is calculated as trivalent, with its 4f electrons held in the core, so their moment and levels are left out. Its PAW file is pslibrary's, regenerated by Quantum ESPRESSO 7.5's atomic code with an added f projector that was set by agreement with VASP.", "Holding 4f in the core can leave false steps in formation energy against La and Lu, which keep it in the valence. We haven't measured them in B3LYP. A frozen 4f shell overstates the lanthanides' contraction. In our r²SCAN tests against measured cells, insulators' volumes were typically 2% too large with Pr or Nd and 1 to 2% too small with Dy to Tm, against 0.5% too large with Y, La or Lu."], "structure": {"origin_choice": 2, "cell": {"a": 6.987, "c": 6.09}, "sites": [["Tb", "4a", 0, 0.75, 0.125], ["P", "4b", 0, 0.25, 0.375], ["O", "16h", 0, 0.0773, 0.2169]], "relaxed_in": "B3LYP", "starting_structure": "a measured one from the Crystallography Open Database", "before_relaxation": {"space_group": "I4_1/amd", "origin_choice": 2, "cell": {"a": 6.931, "c": 6.061}, "sites": [["Tb", "4a", 0, 0.75, 0.125], ["P", "4b", 0, 0.25, 0.375], ["O", "16h", 0, 0.0764, 0.2175]]}}, "values": {"volume_Å3_per_atom": 12.39, "density_g_per_cm3": 5.67, "formation_energy_eV_per_atom": -3.262, "band_gap_eV": 8.01, "least_direct_gap_eV": 8.11, "magnetic_order_without_4f_moments": "none"}, "measured": ["Measured at an unlisted temperature: a = 6.931 Å and c = 6.061 Å (Ni et al., American Mineralogist 80, 21, 1995; COD 9001655). The relaxed volume is 2.1% larger. In the measured cell, the relaxed fractional coordinates put every atom within 0.01 Å of its measured place."], "notes_on_the_results": {"notes": ["Relaxed TbPO₄: space group I4_1/amd, 12 atoms in the primitive cell, 12.39 Å³ per atom, 5.67 g/cm³", "Neighbours: Tb has 8 O (4 at 2.35 and 4 at 2.41 Å) [distorted TbO₈ triangular dodecahedron]. P has 4 O at 1.54 Å. O has 1 P at 1.54 Å and 2 Tb at 2.35 and 2.41 Å. The shortest Tb–Tb distance is 3.81 Å.", "Formation energy: −3.262 eV per atom, from hcp Tb (space group P6_3/mmc, with weak ferromagnetic 5d moments in B3LYP), black P (space group Cmce; measured enthalpies start from red P or else from white P, which lies higher) and O₂ molecules.", "Magnetism: no moments. Tb's 4f moment is left out, since its 4f electrons are held in the core.", "r²SCAN had relaxed the crystal to 12.08 Å³ per atom.", "Band gap (B3LYP): 8.01 eV, indirect, from Γ to a point near k = (0.33, 0.33, 0). The least direct gap is 8.11 eV, at Γ. On this structure r²SCAN's gap is 6.52 eV, and its least direct gap is 6.64 eV. Here k is in the reciprocal axes of the conventional cell."]}, "run_times": {"this_calculation": ["Our DFT code, r²SCAN single point, 4 runs (12 atoms): from 3 s (3×3×3 k-mesh) to 12 s (256 k-points) on 4 vCPUs, summing to 35 s.", "Our DFT code, r²SCAN relaxation (12 atoms, 4×4×4 k-mesh, 5 steps): 12 s on 4 vCPUs (Intel Xeon).", "Our DFT code, B3LYP relaxation (12 atoms, 3×3×3 k-mesh, 6 steps): 69 s on 16 vCPUs (Intel Xeon).", "Our DFT code, r²SCAN single point with band energies, 3 runs (12 atoms, 4×4×4 k-mesh): from 7 s (bands at 10 k-points) to 16 s (bands at 61 k-points) on 4 vCPUs (AMD EPYC), summing to 32 s.", "Our DFT code, B3LYP single point with band energies (12 atoms, 32 k-points, bands at 2 k-points): 30 s on 16 vCPUs (AMD EPYC).", "Together these used 32 vCPU-minutes."]}}